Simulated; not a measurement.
{"formula": "BaErAgS3", "space_group": "C2/m", "property": "infrared spectrum", "method": {"name": "r²SCAN, from the harmonic vibrations at Γ and the Born charges", "program": "our DFT code", "known_error": "In our tests of r²SCAN on 200 measured infrared and Raman lines of 41 crystals, half of the frequencies were within 1.6% and nine in ten within 7%, soft ones worst, but no intensity was compared with a measurement; none of those tests used our PAW files with 4f in the core."}, "notes": ["By symmetry, the optical modes are 10Ag + 5Bg, seen in Raman spectra alone; and 6Au + 12Bu, seen in infrared spectra alone.", "Only a few kinds of bond are examined in naming a mode's motion, so it may also stretch others.", "The lines are at their harmonic, transverse frequencies. Stability away from Γ wasn't calculated. Intensities are areas, averaged over directions and for a mole of the formula as it's written. A relative one has the largest as 100, and is null where symmetry forbids the line. Brackets give the direction of the field that is absorbed. Only the main shares of the kinetic energy are given.", "The remaining notes are on the crystal's structure and ground state.", "Er is calculated as trivalent, with its 4f electrons held in the core, so their moment and levels are left out. Its PAW file is pslibrary's, regenerated with an added f projector that was set by agreement with VASP.", "r²SCAN puts Cu's and Ag's filled d levels too high, so such a compound's gap is typically 0.6 to 1.1 eV too narrow, and can close."], "caution": "Some of these results are doubtful; see the notes after them.", "values": {"infrared_active_lines": 18, "strongest_line_cm-1": 164, "its_intensity_km_per_mol": 597, "total_intensity_km_per_mol": 2302, "highest_polar_longitudinal_frequency_cm-1": 297, "lines": [{"frequency_cm-1": 18, "symmetry": "Au (∥ b)", "relative_intensity": 0, "raman_active": false, "kinetic_energy": "Ag 77%"}, {"frequency_cm-1": 47, "symmetry": "Ag", "relative_intensity": null, "raman_active": true, "kinetic_energy": "Ag 88%"}, {"frequency_cm-1": 48, "symmetry": "Bu (⊥ b)", "relative_intensity": 0, "raman_active": false, "kinetic_energy": "Ag 57%, Ba 17%"}, {"frequency_cm-1": 51, "symmetry": "Bu (⊥ b)", "relative_intensity": 0, "raman_active": false, "kinetic_energy": "Ag 67%, Er 25%"}, {"frequency_cm-1": 51, "symmetry": "Bg", "relative_intensity": null, "raman_active": true, "kinetic_energy": "Ag 100%"}, {"frequency_cm-1": 60, "symmetry": "Ag", "relative_intensity": null, "raman_active": true, "kinetic_energy": "Ba 44%, Er 39%"}, {"frequency_cm-1": 65, "symmetry": "Au (∥ b)", "relative_intensity": 0, "raman_active": false, "kinetic_energy": "Ba 52%, Er 38%"}, {"frequency_cm-1": 65, "symmetry": "Bu (⊥ b)", "relative_intensity": 0, "raman_active": false, "kinetic_energy": "Ba 54%, Er 24%, Ag 16%"}, {"frequency_cm-1": 66, "symmetry": "Bg", "relative_intensity": null, "raman_active": true, "kinetic_energy": "Er 79%"}, {"frequency_cm-1": 86, "symmetry": "Bg", "relative_intensity": null, "raman_active": true, "kinetic_energy": "Ba 87%"}, {"frequency_cm-1": 88, "symmetry": "Ag", "relative_intensity": null, "raman_active": true, "kinetic_energy": "Er 53%, Ba 25%, Ag 20%"}, {"frequency_cm-1": 108, "symmetry": "Ag", "relative_intensity": null, "raman_active": true, "kinetic_energy": "Ag 71%, Er 20%"}, {"frequency_cm-1": 115, "symmetry": "Bu (⊥ b)", "relative_intensity": 12, "raman_active": false, "kinetic_energy": "Ba 58%, Er 28%"}, {"frequency_cm-1": 124, "symmetry": "Ag", "relative_intensity": null, "raman_active": true, "kinetic_energy": "Ba 84%"}, {"frequency_cm-1": 131, "symmetry": "Ag", "relative_intensity": null, "raman_active": true, "kinetic_energy": "Er 60%, Ba 31%"}, {"frequency_cm-1": 157, "symmetry": "Bu (⊥ b)", "relative_intensity": 75, "raman_active": false, "kinetic_energy": "S 79%, Er 16%", "motion": "stretches Er–S"}, {"frequency_cm-1": 164, "symmetry": "Au (∥ b)", "relative_intensity": 100, "raman_active": false, "kinetic_energy": "S 85%", "motion": "stretches Ag–S"}, {"frequency_cm-1": 174, "symmetry": "Bu (⊥ b)", "relative_intensity": 48, "raman_active": false, "kinetic_energy": "S 89%", "motion": "stretches Ag–S"}, {"frequency_cm-1": 182, "symmetry": "Au (∥ b)", "relative_intensity": 4, "raman_active": false, "kinetic_energy": "S 92%"}, {"frequency_cm-1": 194, "symmetry": "Bg", "relative_intensity": null, "raman_active": true, "kinetic_energy": "S 92%", "motion": "stretches Er–S"}, {"frequency_cm-1": 197, "symmetry": "Bu (⊥ b)", "relative_intensity": 53, "raman_active": false, "kinetic_energy": "S 85%", "motion": "stretches Ag–S"}, {"frequency_cm-1": 202, "symmetry": "Ag", "relative_intensity": null, "raman_active": true, "kinetic_energy": "S 94%", "motion": "stretches Er–S and Ag–S"}, {"frequency_cm-1": 202, "symmetry": "Au (∥ b)", "relative_intensity": 34, "raman_active": false, "kinetic_energy": "S 89%"}, {"frequency_cm-1": 217, "symmetry": "Au (∥ b)", "relative_intensity": 4, "raman_active": false, "kinetic_energy": "S 99%", "motion": "stretches Er–S"}, {"frequency_cm-1": 217, "symmetry": "Bu (⊥ b)", "relative_intensity": 45, "raman_active": false, "kinetic_energy": "S 83%, Er 16%", "motion": "stretches Er–S"}, {"frequency_cm-1": 226, "symmetry": "Ag", "relative_intensity": null, "raman_active": true, "kinetic_energy": "S 87%", "motion": "stretches Er–S"}, {"frequency_cm-1": 229, "symmetry": "Bg", "relative_intensity": null, "raman_active": true, "kinetic_energy": "S 99%", "motion": "stretches Er–S"}, {"frequency_cm-1": 234, "symmetry": "Bu (⊥ b)", "relative_intensity": 2, "raman_active": false, "kinetic_energy": "S 93%"}, {"frequency_cm-1": 237, "symmetry": "Ag", "relative_intensity": null, "raman_active": true, "kinetic_energy": "S 98%", "motion": "stretches Er–S"}, {"frequency_cm-1": 253, "symmetry": "Bu (⊥ b)", "relative_intensity": 0, "raman_active": false, "kinetic_energy": "S 95%", "motion": "stretches Ag–S"}, {"frequency_cm-1": 272, "symmetry": "Bu (⊥ b)", "relative_intensity": 5, "raman_active": false, "kinetic_energy": "S 99%", "motion": "stretches Ag–S"}, {"frequency_cm-1": 284, "symmetry": "Ag", "relative_intensity": null, "raman_active": true, "kinetic_energy": "S 99%", "motion": "stretches Er–S"}, {"frequency_cm-1": 293, "symmetry": "Bu (⊥ b)", "relative_intensity": 2, "raman_active": false, "kinetic_energy": "S 99%", "motion": "stretches Er–S"}]}, "structure": {"cell": {"a": 17.442, "b": 4.03, "c": 8.553, "beta": 102.87}, "sites": [["Ag", "4i", 0.0188, 0, 0.7104], ["Ba", "4i", 0.3642, 0, 0.9296], ["Er", "4i", 0.3363, 0, 0.4198], ["S", "2a", 0, 0, 0], ["S", "2d", 0, 0.5, 0.5], ["S", "4i", 0.1748, 0, 0.3707], ["S", "4i", 0.1763, 0, 0.7997]], "relaxed_in": "r²SCAN", "starting_structure": "a measured one from the Crystallography Open Database"}, "ground_state": {"method": "r²SCAN", "program": "our DFT code", "energy_above_hull_meV_per_atom": 11, "magnetic_order_without_4f_moments": "none"}, "notes_on_the_results": {"notes": ["The Born charges, as means over directions and each element's atoms, are 1.17 for Ag, 2.75 for Ba, 3.78 for Er and −2.57 for S. A line's dipole needn't follow from the mean Born charges, since their principal values run from 2.78 to 4.38 for Er and from −3.49 to −1.71 for S.", "The lowest vibration at Γ, at 18 cm⁻¹, is too near zero to tell whether the crystal would distort."]}, "run_times": {"this_property": ["Our DFT code, r²SCAN DFPT Γ-point phonons, permittivity and Born charges with their ground state (12 atoms, 96 k-points, 8×8×8 k-mesh for the field's response in a reduced basis, 10×10×10 k-mesh for the sum of the electric susceptibility): 12 min on 16 vCPUs (AMD EPYC)."]}}